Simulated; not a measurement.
{"formula": "YAg5Ga7", "space_group": "Imm2", "property": "relaxed structure and formation energy", "method": {"name": "r²SCAN", "program": "dft", "known_error": "On alloys and other crystals with few anions or none in our tests, it missed measured formation enthalpies by 0.05 eV per atom and volumes by 1.5% on average. Its competing phases and elements may have used any of our builds. Put on one zero, their energies agreed within 0.13 meV per atom in nine of ten, but about one magnetic run in fifty ended in another state."}, "notes": ["A learned potential took the relaxation's first steps, and DFT finished it. No distortion of lower symmetry was looked for, except any that an order of spins or orbitals brings, so the crystal may be unstable against one.", "The hull is built from a list of measured and predicted phases of these elements, in the same method. Most of those were relaxed by a learned potential and then loosely by DFT, which in a few left the potential's cell as it was.", "In our tests the cohesive energies of 22 transition metals missed by 0.4 eV per atom on average, and a compound carries its elements' errors in proportion.", "The states at the Fermi level are averaged over about 0.1 eV.", "A label such as Ag1 counts that element's sites, in the structure's order.", "The formation energy is relative to hcp Y (ferromagnetic in r²SCAN, unlike the real metal; the moments lower that metal by about 40 meV per Y atom), fcc Ag and α-Ga.", "Our list of phases has no other structure of this formula, so none was compared."], "structure": {"cell": {"a": 5.63, "b": 9.419, "c": 8.8}, "sites": [["Y", "2a", 0, 0, 0], ["Ag", "2b", 0, 0.5, 0.2606], ["Ag", "8e", 0.2491, 0.2563, 0.7468], ["Ga", "2a", 0, 0, 0.3562], ["Ga", "2a", 0, 0, 0.6454], ["Ga", "2b", 0, 0.5, 0.7329], ["Ga", "4d", 0, 0.3207, 0.4941], ["Ga", "4d", 0, 0.3475, 0.0004]], "relaxed_in": "r²SCAN", "before_relaxation": {"source": "a calculated one from the Alexandria database", "space_group": "Imm2", "cell": {"a": 5.657, "b": 9.553, "c": 8.937}, "sites": [["Y", "2a", 0, 0, 0], ["Ag", "2b", 0, 0.5, 0.2642], ["Ag", "8e", 0.2496, 0.2571, 0.7465], ["Ga", "2a", 0, 0, 0.3588], ["Ga", "2a", 0, 0, 0.6485], ["Ga", "2b", 0, 0.5, 0.7292], ["Ga", "4d", 0, 0.3189, 0.4938], ["Ga", "4d", 0, 0.348, 0.0011]]}}, "values": {"formation_energy_eV_per_atom": -0.122, "energy_above_hull_meV_per_atom": 70, "cohesive_energy_eV_per_atom": 3.07, "band_gap_eV": 0.0, "states_at_fermi_level_per_eV_per_atom": 0.26, "unenhanced_sommerfeld_coefficient_mJ_per_K2_per_mol_of_atoms": 0.62, "density_g_per_cm3": 7.95, "volume_Å3_per_atom": 17.95, "magnetic_order": "none", "dimensions_of_bonding": 3, "is_polar": true, "nearest_neighbours_Å": {"Ga–Ga": 2.54, "Ag–Ga": 2.66, "Y–Ga": 3.12}, "neighbours": {"Y": "10 Ga at 3.12 to 3.48 Å and 10 Ag (4 at 3.46, 2 at 3.52 and 4 at 3.57 Å)", "Ag1": "6 Ga (2 at 2.66, 2 at 2.70 and 2 at 2.99 Å), 4 Ag at 2.80 Å and 2 Y at 3.52 Å [distorted icosahedron]", "Ag2": "7 Ga at 2.69 to 2.93 Å, 3 Ag (2 at 2.80 and 1 at 2.83 Å) and 2 Y at 3.46 and 3.57 Å [icosahedron]", "Ga1": "5 Ga (1 at 2.54, 2 at 3.02 and 2 at 3.26 Å), 4 Ag at 2.86 Å and 1 Y at 3.13 Å", "Ga2": "3 Ga (1 at 2.54 and 2 at 3.30 Å), 6 Ag (4 at 2.93 and 2 at 2.99 Å) and 1 Y at 3.12 Å", "Ga3": "4 Ag at 2.69 Å, 6 Ga (2 at 2.70, 2 at 2.76 and 2 at 3.02 Å) and 2 Y at 3.48 Å [distorted icosahedron]", "Ga4": "5 Ag (1 at 2.66, 2 at 2.69 and 2 at 2.70 Å), 6 Ga (1 at 2.70 and 5 at 3.23 to 3.38 Å) and 2 Y at 3.28 Å", "Ga5": "5 Ag (1 at 2.70 and 4 at 2.77 Å), 4 Ga (1 at 2.76, 1 at 2.87 and 2 at 3.23 Å) and 1 Y at 3.27 Å"}, "lowest_mixture_of_other_formulas": [{"formula": "Ag7Ga2", "space_group": "P-62m", "share_of_atoms": 0.482, "formation_energy_eV_per_atom": -0.014, "structure_is_by_analogy": true}, {"formula": "YGa6", "space_group": "P4/nbm", "share_of_atoms": 0.468, "formation_energy_eV_per_atom": -0.345, "structure_is_from": "the Materials Project"}, {"formula": "YAgGa3", "space_group": "I-4m2", "share_of_atoms": 0.05, "formation_energy_eV_per_atom": -0.479, "structure_is_by_analogy": true}], "energy_above_that_mixture_meV_per_atom": 70}, "notes_on_the_results": {"notes": ["No lower state came from starting with parallel spins."]}, "run_times": {"relaxation_and_ground_state": ["The learned potential PET-MAD, first guess at the structure, which DFT may not use (13 atoms): 12 s on 4 vCPUs (AMD EPYC).", "r²SCAN single point, 4 runs (13 atoms): from 27 s (160 k-points, light settings) to 57 s (160 k-points, spin-polarised, light settings) on 4 vCPUs (Intel Xeon), summing to 2.8 min.", "r²SCAN single point (13 atoms, 384 k-points): 13 s on 16 vCPUs (Intel Xeon).", "r²SCAN relaxation, 2 runs (13 atoms): 28 s (180 k-points, 6 steps) and 28 s (384 k-points, 4 steps) on 16 vCPUs (Intel Xeon).", "r²SCAN single point with band energies (13 atoms, 180 k-points, bands at 182 k-points): 22 s on 16 vCPUs (AMD EPYC).", "Together these used 36 vCPU-minutes."]}}